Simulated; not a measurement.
{"formula": "LaCr(AsO4)2", "space_group": "P-3m1", "property": "altermagnetism and spin splitting", "method": {"name": "r²SCAN+U (U = 1 eV on Cr)", "program": "dft", "known_error": "Its classing of a given order agreed with a second analysis for all 137 antiferromagnets in our tests, so it is as sure as the calculated order and structure."}, "notes": ["These values belong to the calculated collinear order, which may well not be the real one, and another order would have others.", "The remaining notes are on the crystal's structure and ground state.", "In our tests on oxides, the gap in r²SCAN with a U missed measured ones by 0.5 eV on average, and was about as often too wide as too narrow.", "r²SCAN+U can choose the wrong magnetic order, or give one to a crystal that really has none."], "values": {"is_altermagnet": false, "largest_spin_moment_within_a_sphere_μB": 2.42}, "structure": {"cell": {"a": 5.335, "c": 6.779}, "sites": [["La", "1a", 0, 0, 0], ["Cr", "1b", 0, 0, 0.5], ["As", "2d", "1/3", "2/3", 0.2378], ["O", "2d", "1/3", "2/3", 0.9915], ["O", "6i", 0.1593, 0.8407, 0.3086]], "relaxed_in": "r²SCAN+U (U = 1 eV on Cr)", "starting_structure": "a calculated one from the Alexandria database"}, "ground_state": {"method": "r²SCAN+U", "program": "dft", "energy_above_hull_meV_per_atom": 90, "magnetic_order": "antiferromagnetic"}, "notes_on_the_results": {"notes": ["In the calculated order, spins are opposed in 2/3 of the Cr–Cr pairs at 5.34 Å and in all at 6.78 Å. The real crystal's pattern can be another.", "It isn't an altermagnet, since a translation takes one spin's atoms to the other's, which makes the two spins' bands the same at every k-point. None of the orders that were searched is one."]}}